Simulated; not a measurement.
{"formula": "Tb4PtGa12", "space_group": "Im-3m", "property": "surface energy and work function", "of": {"face": "(1 0 0)", "terminations": ["PtGa8, with Ga at 1.73 Å beneath it as cut", "Ga, with Tb4Ga2 at 0.41 Å beneath it as cut"]}, "method": {"name": "r²SCAN on a slab", "program": "our DFT code", "known_error": "In our r²SCAN tests, work functions were 0.2 eV too low on average and up to 0.7 (37 faces of 16 crystals), and five elements' mean surface energies within 21% of measurement; compounds' are untested."}, "notes": ["The surface stress is rough: in our test on one face of a metal, it went from 0.8 to 1.9 N/m with the mesh and the thickness.", "The cut breaks 21.8 Tb–Ga (3.03 to 3.06 Å), 16.3 Ga–Ga (2.75 to 3.03 Å) and 1.4 Pt–Ga (2.55 Å) bonds per nm², for the two new faces together.", "The slab's two sides differ, so its energy and stress are their means, and any pair of numbers is in the order of the terminations.", "The slab is bare and stoichiometric. A learned potential (PET-OMat) chose its cut and starting positions, from which r²SCAN relaxed it, with its middle held. A reconstruction may have been missed, and no other thickness was tried.", "The values leave out spin–orbit coupling.", "The remaining notes are on the crystal's structure and ground state.", "Tb is calculated as trivalent, with its 4f electrons held in the core, so their moment and levels are left out. Its PAW file is pslibrary's, regenerated with an added f projector that was set by agreement with VASP.", "The ground state's values with spin–orbit coupling are our DFT code's without it, plus the changes that VASP finds in r²SCAN, since our DFT code can't add it with our PAW files that hold 4f electrons in the core."], "values": {"mean_surface_energy_J_per_m2": 1.2, "work_function_eV": [4.16, 3.55], "mean_tensile_surface_stress_averaged_over_directions_N_per_m": 1.0, "outer_atoms_move_out_from_slab_middle_A": [{"Ga": {"least": -0.08, "greatest": 0.22}, "Pt": -0.29}, {"Ga": 0.12}]}, "structure": {"cell": {"a": 8.57}, "sites": [["Tb", "8c", 0.25, 0.25, 0.25], ["Pt", "2a", 0, 0, 0], ["Ga", "12d", 0.25, 0, 0.5], ["Ga", "12e", 0.2979, 0, 0]], "relaxed_in": "r²SCAN", "starting_structure": "a calculated one from the Materials Project", "slab": {"atoms": 51, "thickness_A": 12.9, "surface_cell": {"a": 8.57, "b": 8.57, "gamma": 90.0}}}, "ground_state": {"method": "r²SCAN", "program": "our DFT code", "energy_above_hull_meV_per_atom": 0, "magnetic_order_without_4f_moments": "none"}, "notes_on_the_results": {"notes": ["Another cut of this face gives 1.26 J/m², as the mean of its two sides."]}, "run_times": {"this_property": ["The learned potential PET-OMat, first guess at the structure, which DFT may not use (17 atoms): 7 s on 4 vCPUs (Intel Xeon).", "The learned potential PET-OMat, screening and relaxations of candidate slabs, 4 runs: from 46 s (at most 112 atoms, 1 face) to 2.4 min (at most 112 atoms, 7 faces) on 16 vCPUs, summing to 5.2 min.", "Our DFT code, r²SCAN relaxation in a fixed cell, 5 runs (cell with vacuum): from 45 s (34 atoms, 25 k-points, 6 steps) to 8.2 min (102 atoms, 15 k-points, 8 steps) on 16 vCPUs (AMD EPYC), summing to 15 min.", "Our DFT code, r²SCAN single point, 10 runs: from 42 s (17 atoms, 784 k-points) to 6.7 min (102 atoms, 28 k-points, cell with vacuum) on 16 vCPUs (AMD EPYC), summing to 21 min.", "Together these used 11 vCPU-hours.", "These runs were for 5 cuts of its faces together."]}}